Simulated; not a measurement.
{"formula": "Sr2FeSbO6", "space_group": "I4/m", "property": "refractive index and optical absorption", "method": {"name": "r²SCAN+U by independent particles, moved to HSE06's gap, without excitons, local fields, phonons or spin–orbit coupling", "program": "dft", "known_error": "We have no test on magnets, and in our tests on 54 other crystals with direct gaps over 1.2 eV, it missed the refractive index measured below the gap by 3% on average."}, "notes": ["In a magnet one shift for all transitions is crude, and those within an ion's own shell, which colour many such crystals, are missing. If p, d or f levels of Sb form a band edge, spin–orbit coupling mixes them, which can brighten a weak or forbidden transition, though not one that parity forbids, and can shrink the spread between polarisations.", "The onsets share the error of HSE06's gap. In our tests on 44 magnetic insulators of 3d metals, HSE06 missed the measured gap, mostly an edge of absorption, by 0.7 eV on average, and was usually too wide.", "The remaining notes are on the crystal's structure and ground state.", "In our tests on oxides, the gap in r²SCAN with a U missed measured ones by 0.5 eV on average, and was about as often too wide as too narrow.", "r²SCAN+U can choose the wrong magnetic order, or give one to a crystal that really has none."], "structure": {"cell": {"a": 5.582, "c": 8.003}, "sites": [["Sr", "4d", 0, 0.5, 0.25], ["Fe", "2a", 0, 0, 0], ["Sb", "2b", 0, 0, 0.5], ["O", "4e", 0, 0, 0.2524], ["O", "8h", 0.2152, 0.2891, 0]], "relaxed_in": "r²SCAN+U (U = 2.5 eV on Fe)", "starting_structure": "a calculated one from the Open Quantum Materials Database"}, "values": {"refractive_index_at_long_wavelengths": 2.02, "electronic_permittivity": 4.08, "refractive_index_at_589_nm": 2.08, "refractive_index_at_589_nm_by_polarisation": {"across c": 2.07, "along c": 2.09}, "birefringence_at_long_wavelengths": 0.019, "birefringence_at_589_nm": 0.022, "abbe_number": 22, "onset_of_direct_absorption_at_1_per_μm_eV": 3.98, "onset_above_band_gap_eV": 0.51, "onset_of_direct_absorption_at_10_per_μm_eV": 4.14, "direct_absorption_at_589_nm_per_μm": 0, "efficiency_of_an_ideal_solar_cell_0.5_μm_thick_by_direct_absorption_percent": 0.1}, "ground_state": {"method": "r²SCAN+U", "program": "dft", "energy_above_hull_meV_per_atom": 0, "magnetic_order": "antiferromagnetic"}, "notes_on_the_results": {"notes": ["Every transition is moved up by 1.00 eV, which makes the least direct gap 3.59 eV, as in HSE06. The band gap in HSE06 is 3.47 eV, and without phonons nothing is absorbed between the two.", "The transition across r²SCAN+U's least direct gap is forbidden or nearly so: its Kane energy 2|p|²/m is under 0.01 eV. The first transition at that point whose mean Kane energy is 1 eV or more lies 1.44 eV higher.", "Direct absorption that is under 1 per μm, but can still matter in a thick piece, begins at the least direct gap of 3.59 eV.", "Some polarisation reaches 1 per μm at 3.94 eV, and at 4.04 eV all of them do, a spread of 0.10 eV. By axis, it is first reached at 3.94 eV across c and 4.04 eV along c.", "Up to 11 eV, the mean ε₂, smoothed, has peaks of 3.9 at 5.1 eV, 2.2 at 7.3 eV and 4.7 at 9.7 eV."]}, "run_times": {"this_property": ["HSE06 single point with band energies (20 atoms, 32 k-points, bands at 2 k-points, spin-polarised): 37 s on 16 vCPUs (AMD EPYC).", "r²SCAN+U single point with independent-particle optics, 2 runs (20 atoms, 150 k-points, spin-polarised): 24 s (1 k-point for the optics, 61 empty bands) and 6.0 min (86 empty bands) on 16 vCPUs (AMD EPYC).", "Together these used 1.9 vCPU-hours."]}}